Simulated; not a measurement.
{"formula": "Na2MoO4", "space_group": "Fddd", "property": "Bader charges", "method": {"name": "r²SCAN, with Bader's analysis of the density", "program": "our DFT code", "known_error": "In our tests on over 100 crystals, our DFT code's and VASP's mean charges of an element differed by 0.01 e in the median, and by about 0.3 e at most, in perchlorates, where our DFT code's match a calculation with all the electrons."}, "notes": ["A Bader charge is not an oxidation state: in a salt it's usually smaller, and in an alloy it also counts how the atoms share the space.", "Our own script averages the atoms' charges, and gives any maximum of the density on a bond between two like atoms of a non-metal or metalloid to those atoms.", "The remaining notes are on the crystal's structure and ground state.", "A real form can lie above another if it is made at high pressure or temperature. DFT can also misrank two forms, as r²SCAN puts rutile above anatase, and hcp Co above bcc.", "In a wide-gap oxide of Ti, V, Nb, Ta, Mo or W, the gap in r²SCAN is typically 0 to 15% below the measured edge of absorption, by our tests."], "values": {"mean_charges_e": {"Na": 0.9, "Mo": 2.67, "O": -1.12}, "mean_basin_volumes_Å3": {"Na": 9.0, "Mo": 11.1, "O": 18.7}}, "structure": {"origin_choice": 2, "cell": {"a": 6.388, "b": 10.332, "c": 12.662}, "sites": [["Na", "16f", 0.125, 0.444, 0.125], ["Mo", "8a", 0.125, 0.125, 0.125], ["O", "32h", 0.0322, 0.2708, 0.4524]], "relaxed_in": "r²SCAN", "starting_structure": "a calculated one from the Materials Project"}, "ground_state": {"method": "r²SCAN", "program": "our DFT code", "energy_above_hull_meV_per_atom": 37, "magnetic_order": "none"}, "notes_on_the_results": {"notes": ["The remaining notes are on the crystal's structure and ground state.", "The crystal lies 37 meV per atom above another structure of this formula, a measured one (COD 2240655) in space group Fd-3m."]}, "run_times": {"this_property": ["Our DFT code, r²SCAN single point with Bader charges (14 atoms, 180 k-points): 15 s on 4 vCPUs (AMD EPYC)."]}}